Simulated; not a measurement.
{"formula": "BaCa2SbAs", "space_group": "P4mm", "property": "band gap", "method": {"name": "HSE06, without phonons or spin–orbit coupling, but for the values that name the coupling", "program": "dft", "known_error": "In our tests on 150 semiconductors to which it gave 1 to 4 eV, HSE06 missed the measured gap by 0.3 eV on average, and was up to about 1 eV too narrow in ionic ones."}, "notes": ["The change that spin–orbit coupling makes to the gap is from HSE06 made self-consistent with it."], "structure": {"cell": {"a": 5.236, "c": 7.182}, "sites": [["Ba", "1a", 0, 0, 0], ["Ca", "2c", 0.5, 0, 0.4251], ["Sb", "1b", 0.5, 0.5, 0.1577], ["As", "1a", 0, 0, 0.5668]], "relaxed_in": "r²SCAN+rVV10", "starting_structure": "a calculated one from the Alexandria database"}, "values": {"band_gap_eV": 2.17, "gap_type": "indirect", "valence_top_at": "R", "conduction_bottom_at": "Γ", "least_direct_gap_eV": 2.39, "least_direct_gap_at": "Γ", "band_gap_with_spin_orbit_eV": 2.13, "least_direct_gap_with_spin_orbit_eV": 2.22}, "ground_state": {"method": "r²SCAN+rVV10", "program": "dft", "energy_above_hull_meV_per_atom": 120, "band_gap_eV": 1.86, "band_gap_with_spin_orbit_eV": 1.82, "magnetic_order": "none"}, "run_times": {"this_property": ["HSE06 single point with band energies (5 atoms, 54 k-points, bands at 4 k-points): 38 s on 16 vCPUs (Intel Xeon).", "HSE06 single point (5 atoms, 32 k-points): 18 s on 16 vCPUs (Intel Xeon).", "HSE06+SOC single point (5 atoms, 32 k-points): 66 s on 16 vCPUs (AMD EPYC).", "Together these used 33 vCPU-minutes."]}}